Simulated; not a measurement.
{"formula": "BaAs2O6", "space_group": "C2/c", "property": "dielectric response", "method": {"name": "r²SCAN perturbation theory, at 0 K", "program": "dft", "known_error": "In our tests against measurements, in r²SCAN, electronic permittivities of main-group and closed-shell compounds were typically 4% too high (65 crystals), and static ones under 20 were 4% off (85, mostly measured at room temperature)."}, "notes": ["The indices and the reflectance, at normal incidence, hold well below the gap and above the vibrations, and the polarisability is by Clausius and Mossotti's relation. A single permittivity is a mean over directions, and the single index and the reflectance follow from the mean electronic permittivity. The principal indices are listed lowest first, and the birefringence is their spread.", "Tensors have x along a and y in the plane of a and b, and a Born tensor is that of the atom at its site's listed position, with a row for each direction of the field. An element's sites are numbered in the structure's order.", "The listed frequencies are harmonic, at Γ and transverse, with each degenerate set given once. Stability away from Γ wasn't calculated.", "The remaining notes are on the crystal's structure and ground state.", "A real form can lie above another if it is made at high pressure or temperature. DFT can also misrank two forms, as r²SCAN puts rutile above anatase, and hcp Co above bcc.", "The gap in r²SCAN is typically 20 to 30% too narrow, by our tests."], "values": {"static_permittivity": 9.6, "electronic_permittivity": 3.17, "ionic_permittivity": 6.44, "refractive_index": 1.78, "principal_refractive_indices": [1.704, 1.796, 1.838], "birefringence": 0.134, "reflectance_below_the_gap": 0.079, "electronic_polarisability_Å3_per_formula_unit": 12.9, "static_permittivity_tensor": [[9.13, 0, 0.18], [0, 9.74, 0], [0.18, 0, 9.94]], "electronic_permittivity_tensor": [[3.12, 0, -0.15], [0, 3.38, 0], [-0.15, 0, 3.01]], "born_charges_e": [{"site": "Ba", "mean": 2.81, "tensor": [[2.84, 0, 0.15], [0, 2.8, 0], [0.2, 0, 2.8]]}, {"site": "As1", "mean": 4.16, "tensor": [[3.54, 0, -1.08], [0, 4.92, 0], [-1.22, 0, 4.0]]}, {"site": "As2", "mean": 3.42, "tensor": [[3.31, 0, 0.09], [0, 4.25, 0], [0.1, 0, 2.69]]}, {"site": "O1", "mean": -1.67, "tensor": [[-1.9, 0.25, 0.06], [0.39, -1.8, -0.19], [0.06, -0.16, -1.31]]}, {"site": "O2", "mean": -1.76, "tensor": [[-1.8, 0.05, 0.48], [-0.01, -1.77, 0.52], [0.48, 0.5, -1.72]]}, {"site": "O3", "mean": -1.76, "tensor": [[-1.15, 0.11, -0.13], [0.04, -2.41, 0.1], [-0.08, -0.05, -1.72]]}], "infrared_active_frequencies_cm-1": [66, 93, 110, 117, 132, 190, 216, 235, 271, 308, 331, 391, 394, 430, 498, 534, 547, 593, 621, 688, 697, 759, 887, 916], "permittivity_that_each_adds": [0.79, 0.51, 1.19, 0.56, 0.39, 0.1, 0.18, 0.19, 0.4, 0.04, 0.16, 0.48, 0.35, 0.01, 0.11, 0.29, 0.31, 0.07, 0.02, 0.02, 0.13, 0.01, 0.03, 0.08], "other_optical_frequencies_cm-1": [67, 78, 104, 116, 158, 179, 204, 217, 218, 270, 302, 329, 334, 350, 384, 406, 437, 498, 505, 599, 639, 674, 724, 740, 769, 882, 925], "highest_polar_longitudinal_frequency_cm-1": 957}, "structure": {"cell": {"a": 7.358, "b": 17.848, "c": 4.991, "beta": 128.47}, "sites": [["Ba", "4e", 0, 0.1442, 0.25], ["As", "4e", 0, 0.5344, 0.25], ["As", "4e", 0, 0.6878, 0.25], ["O", "8f", 0.1443, 0.2678, 0.6459], ["O", "8f", 0.1776, 0.4695, 0.6059], ["O", "8f", 0.1834, 0.3844, 0.0374]], "relaxed_in": "r²SCAN", "starting_structure": "a calculated one from the Materials Project"}, "ground_state": {"method": "r²SCAN", "program": "dft", "energy_above_hull_meV_per_atom": 10, "magnetic_order": "none"}, "notes_on_the_results": {"notes": ["Of the 6.44 that the ions add to the mean permittivity, 1.19 comes from the vibration at 110 cm⁻¹ (kinetic energy 48% Ba, 39% O and 13% As), 0.79 from that at 66 cm⁻¹ (53% O, 31% As and 16% Ba) and 0.56 from that at 117 cm⁻¹ (63% Ba, 24% As and 13% O). The polar vibrations' mean frequency, weighted by what each adds and taken over inverse squares, is 123 cm⁻¹.", "The lowest optical vibration's kinetic energy is 53% O, 31% As and 16% Ba, and the highest one's 77% O and 23% As.", "The structure's symmetry forbids piezoelectricity.", "The remaining notes are on the crystal's structure and ground state.", "The crystal lies 10 meV per atom above another structure of this formula, one built by analogy with a form of SrAs₂O₆, in space group P6_3/mcm."]}, "run_times": {"this_property": ["r²SCAN DFPT Γ-point phonons, permittivity and Born charges with their ground state (18 atoms, 36 k-points, further k-points of its own for the field's response): 40 s on 16 vCPUs (AMD EPYC)."]}}